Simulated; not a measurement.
{"material": "amorphous SiO₂/largely crystalline HfO₂ with an oxide layer of 75% Sc and 25% Al", "family": "dipole layers between amorphous silica and largely crystalline hafnia", "design": {"dopant": "Sc", "codopant": "Al", "share": 25}, "added_cations_1e14_per_cm2": {"Al": 1.81, "Sc": 5.44}, "method": "Learned potentials made this structure. NEP89 quenched the two films, and PET-MAD relaxed them, and then, with every mass set to 25 u, melted the middle of the stack at 5000 K, held it at 3200 K for 4.5 ps, cooled it to 1400 K in 9 ps and then to 100 K, and relaxed it. r²SCAN at 500 eV (PAW, Γ point, dipole correction) then relaxed it for up to 12 steps, towards 0.12 eV/Å. Atoms tagged 0 stayed where the potentials put them, and those tagged 2 moved as one body. The undoped stacks' and crystalline oxides' values were calculated beforehand in the DFT code, with the same PAW files. A threshold shift is the vacuum step of a blank, which is the same stack with a layer of HfO₂, less this stack's.", "check_against_measurements": "This method missed its check: for six elements, differences between mean shifts were 0.32 V off, where 0.25 was allowed and predicting no change gives 0.44. That supports a large change's direction, and not its size. The other quantities are unchecked. Measured with Al alone, in other stacks: +40 mV for each 10¹⁴/cm² (Suarez-Segovia et al., IEEE Electron Device Letters), and +0.12 V for 0.56 nm of its oxide (Zheng et al., IEEE Transactions on Electron Devices, 2022). Measured with Sc alone, in other stacks: −0.05 V for a whole film of its oxide, with fixed charge taken out (Adachi et al., ECS Transactions 11(4), 157, 2007).", "limits": "There is no silicon channel, gate metal or fixed charge, and the layer was put at the interface by hand. The potentials have no explicit long-range electrostatics. PET-MAD's energies favour large dipoles more than r²SCAN's do, so it probably exaggerates differences between layers. The slab's free faces can set its gap. The melt's height is fixed by an assumed volume for each oxide, which the added thickness mostly repeats.", "note": "This is one small glass. Its step scatters from glass to glass by 0.6 to 1.2 V, depending on the layer, so only the mean of many is a prediction. A state's shares are as the DFT code divides it among the atoms, and another division would give other shares.", "zero_of_the_shifts": "The blank only adds HfO₂ to HfO₂, which should shift nothing, yet its vacuum step lies 0.26 ± 0.05 V from that of the stack with no layer, for an unknown cause. So the zero of these shifts is unsure by about that much, and those from the blank were mostly more negative than the measured ones. This layer's mean shift is negative from the blank and positive from the stack with no layer, so the calculation doesn't show which way it moves a threshold.", "threshold_shift_of_all_cells_V": {"mean": -0.063, "standard_error": 0.067, "cells": 127, "mean_from_the_stack_with_no_layer": 0.198}, "r2SCAN": {"vacuum_step_hafnia_less_silica_eV": 1.475, "slab_gap_eV": 2.483, "highest_filled_state_shares": {"O": 0.95, "Si": 0.0, "Hf": 0.04, "Sc": 0.0, "Al": 0.0}, "lowest_empty_state_shares": {"O": 0.59, "Si": 0.41, "Hf": 0.0, "Sc": 0.0, "Al": 0.0}, "threshold_shift_V": -2.443, "largest_force_left_eV_per_angstrom": 0.084, "dopants": {"Al": {"effective_coordination_number": 3.92, "oxygen_bond_angstrom": 1.777, "share_of_its_oxygens_on_Si": 0.5, "share_of_its_oxygens_on_Hf": 0.38}, "Sc": {"effective_coordination_number": 4.24, "oxygen_bond_angstrom": 2.043, "share_of_its_oxygens_on_Si": 0.28, "share_of_its_oxygens_on_Hf": 0.67}}, "Si_O_Si_bridges": 43, "oxygens_on_one_Si": 9, "O_O_bonds": 0}, "structure_from_the_learned_potentials": {"cell_angstrom": [10.5, 10.5, 29.0], "elements": "O O O Si O O Si O O Si Si Si O O Si Si O Si O Si O Si Si Si O O Si O Si O O O Si Si O O Si O O Si O O Si O O O O O O O O O O Si O Si Si O O Si O O O O O O O O Si O O O O Hf Hf O O O O O O O O Hf Hf O O Hf O O O Hf O O O O Hf Hf O O O O Hf O Hf O O O Hf O Hf Hf O O O O O Hf Hf Hf O O O Hf Hf O O Hf O Hf O O O Hf O Hf O O O O Hf O Hf O O O O O O Sc O Sc Al Sc Al Sc Sc O O Sc O O O O", "tags": "01101111001111000100001000001101110101111011110100001100111001111000101021211221222121121211111111222211122221221211122112212211122222112112221111111111111111111111", "positions_angstrom": [[9.99, 1.163, 5.52], [6.908, 1.46, 10.996], [7.955, 8.43, 15.281], [6.334, 0.602, 7.309], [10.42, 8.462, 9.411], [9.335, 5.695, 11.777], [1.114, 6.066, 14.647], [1.066, 9.719, 11.389], [8.33, 4.993, 8.012], [7.31, 4.896, 9.276], [10.321, 0.85, 8.793], [4.968, 8.837, 10.121], [6.704, 0.185, 14.395], [3.415, 4.991, 10.692], [10.016, 8.405, 7.9], [2.273, 7.023, 7.13], [2.165, 5.665, 6.232], [8.232, 6.816, 11.396], [5.89, 4.426, 8.596], [10.462, 2.546, 6.309], [2.137, 4.033, 8.301], [7.879, 7.685, 6.086], [4.197, 4.536, 12.077], [8.198, 4.75, 6.395], [9.816, 9.944, 7.399], [5.176, 10.099, 6.757], [4.969, 8.501, 6.979], [7.59, 0.715, 6.291], [6.824, 2.979, 11.598], [7.481, 6.368, 9.995], [8.616, 7.689, 7.524], [5.351, 3.603, 11.433], [0.452, 5.705, 11.772], [0.123, 8.458, 11.025], [2.608, 6.528, 8.655], [7.692, 3.817, 10.447], [9.007, 10.452, 6.074], [0.983, 7.226, 11.563], [4.772, 5.822, 12.894], [7.404, 0.217, 10.186], [2.566, 1.381, 11.301], [3.49, 7.952, 6.535], [5.522, 7.224, 12.656], [9.051, 8.266, 11.44], [9.11, 0.535, 9.826], [5.555, 9.195, 16.212], [8.546, 9.016, 5.323], [1.015, 5.196, 13.198], [6.987, 0.029, 8.674], [0.841, 7.789, 7.179], [8.214, 6.169, 5.552], [1.482, 3.083, 5.948], [4.784, 7.748, 11.292], [6.57, 9.163, 14.898], [6.249, 7.796, 6.242], [5.566, 3.624, 7.197], [2.308, 5.134, 9.528], [7.097, 6.911, 12.496], [1.301, 0.401, 9.16], [2.477, 4.132, 6.716], [10.492, 2.224, 7.891], [0.567, 1.84, 13.888], [6.436, 9.47, 10.681], [3.592, 9.758, 10.13], [5.508, 8.245, 13.925], [5.664, 2.043, 7.51], [4.088, 3.887, 6.569], [4.992, 8.235, 8.568], [2.215, 0.057, 10.537], [6.736, 4.058, 6.148], [0.922, 4.97, 10.391], [9.41, 3.754, 5.965], [3.544, 0.409, 21.664], [9.233, 0.297, 19.56], [2.132, 5.666, 22.148], [10.37, 3.81, 17.949], [7.801, 0.398, 18.15], [8.753, 2.167, 23.628], [8.754, 9.163, 23.629], [10.171, 5.709, 19.533], [1.017, 0.416, 21.863], [6.268, 3.918, 21.864], [0.695, 9.167, 23.675], [6.225, 5.674, 18.173], [10.048, 0.416, 23.255], [2.75, 9.37, 16.533], [2.405, 9.17, 19.75], [2.133, 9.166, 22.149], [2.361, 5.629, 19.977], [8.754, 5.668, 23.631], [2.997, 1.208, 17.785], [8.997, 3.921, 19.528], [7.637, 2.235, 20.032], [2.374, 7.166, 17.885], [7.495, 7.367, 18.025], [4.987, 2.18, 19.857], [3.638, 7.428, 19.562], [6.498, 2.167, 18.4], [8.796, 7.41, 21.671], [3.503, 9.164, 23.622], [8.796, 0.412, 21.672], [0.694, 2.167, 23.676], [1.086, 8.942, 17.906], [4.936, 9.228, 19.825], [0.984, 5.53, 17.954], [6.269, 0.418, 21.863], [3.543, 3.913, 21.665], [1.015, 3.916, 21.86], [4.796, 7.416, 23.25], [10.157, 8.888, 19.503], [7.384, 9.167, 22.156], [2.131, 2.167, 22.148], [7.665, 9.102, 20.019], [5.942, 2.166, 23.677], [7.625, 5.654, 20.022], [2.6, 6.572, 15.044], [10.117, 2.169, 19.785], [4.796, 0.415, 23.249], [10.048, 3.916, 23.254], [1.166, 2.214, 18.335], [2.411, 2.233, 20.037], [1.018, 7.415, 21.862], [6.269, 7.418, 21.865], [3.736, 3.935, 19.562], [4.796, 3.916, 23.249], [5.943, 5.666, 23.677], [4.9, 5.651, 19.689], [6.355, 9.173, 18.385], [8.39, 2.422, 15.539], [7.383, 2.167, 22.155], [3.501, 2.164, 23.619], [3.503, 5.667, 23.62], [0.696, 5.665, 23.675], [10.048, 7.415, 23.254], [0.84, 1.94, 16.369], [8.904, 7.318, 19.489], [3.545, 7.412, 21.664], [5.108, 3.748, 17.982], [0.483, 0.329, 18.415], [8.793, 3.914, 21.672], [7.383, 5.667, 22.157], [5.943, 9.168, 23.676], [3.832, 0.511, 19.531], [7.571, 3.984, 18.066], [5.166, 5.68, 16.329], [10.475, 7.201, 14.537], [5.322, 0.461, 18.025], [2.533, 4.05, 17.835], [0.042, 9.479, 16.158], [4.298, 3.952, 16.176], [4.978, 7.541, 18.035], [2.391, 2.055, 13.132], [6.953, 1.942, 14.676], [1.167, 0.389, 15.262], [9.593, 8.042, 15.78], [10.146, 3.084, 15.313], [3.87, 7.576, 16.232], [10.231, 7.27, 17.402], [0.662, 4.992, 15.812], [4.162, 0.433, 16.234], [7.175, 2.854, 13.139], [3.403, 3.726, 13.215], [3.035, 0.852, 14.592], [5.455, 2.311, 15.732]]}, "structure_after_r2SCAN": {"cell_angstrom": [10.5, 10.5, 29.0], "elements": "O O O Si O O Si O O Si Si Si O O Si Si O Si O Si O Si Si Si O O Si O Si O O O Si Si O O Si O O Si O O Si O O O O O O O O O O Si O Si Si O O Si O O O O O O O O Si O O O O Hf Hf O O O O O O O O Hf Hf O O Hf O O O Hf O O O O Hf Hf O O O O Hf O Hf O O O Hf O Hf Hf O O O O O Hf Hf Hf O O O Hf Hf O O Hf O Hf O O O Hf O Hf O O O O Hf O Hf O O O O O O Sc O Sc Al Sc Al Sc Sc O O Sc O O O O", "tags": "01101111001111000100001000001101110101111011110100001100111001111000101021211221222121121211111111222211122221221211122112212211122222112112221111111111111111111111", "positions_angstrom": [[9.99, 1.163, 5.52], [6.895, 1.46, 10.966], [7.66, 8.378, 14.901], [6.334, 0.602, 7.309], [10.414, 8.457, 9.402], [9.212, 5.721, 11.599], [0.852, 5.994, 14.322], [1.045, 9.717, 11.38], [8.33, 4.993, 8.012], [7.31, 4.896, 9.276], [10.308, 0.852, 8.803], [4.915, 8.847, 10.1], [6.517, 0.17, 13.998], [3.226, 4.893, 10.75], [10.016, 8.405, 7.9], [2.273, 7.023, 7.13], [2.165, 5.665, 6.232], [8.143, 6.885, 11.31], [5.89, 4.426, 8.596], [10.462, 2.546, 6.309], [2.137, 4.033, 8.301], [7.879, 7.685, 6.086], [4.118, 4.444, 12.073], [8.198, 4.75, 6.395], [9.816, 9.944, 7.399], [5.176, 10.099, 6.757], [4.969, 8.501, 6.979], [7.59, 0.715, 6.291], [6.721, 2.971, 11.556], [7.404, 6.409, 9.909], [8.616, 7.689, 7.524], [5.204, 3.481, 11.346], [0.314, 5.677, 11.581], [0.085, 8.468, 11.019], [2.608, 6.528, 8.655], [7.621, 3.833, 10.455], [9.007, 10.452, 6.074], [0.909, 7.19, 11.496], [4.781, 5.733, 12.764], [7.38, 0.195, 10.198], [2.398, 1.494, 11.178], [3.49, 7.952, 6.535], [5.41, 7.17, 12.491], [8.99, 8.321, 11.381], [9.094, 0.53, 9.818], [5.275, 9.25, 15.842], [8.546, 9.016, 5.323], [0.866, 4.999, 12.924], [6.987, 0.029, 8.674], [0.841, 7.789, 7.179], [8.214, 6.169, 5.552], [1.482, 3.083, 5.948], [4.687, 7.633, 11.109], [6.316, 9.184, 14.575], [6.249, 7.796, 6.242], [5.566, 3.624, 7.197], [2.246, 5.138, 9.504], [7.005, 6.961, 12.396], [1.276, 0.337, 9.106], [2.477, 4.132, 6.716], [10.492, 2.224, 7.891], [0.138, 1.893, 13.533], [6.373, 9.466, 10.675], [3.571, 9.812, 10.139], [5.234, 8.275, 13.635], [5.664, 2.043, 7.51], [4.088, 3.887, 6.569], [4.992, 8.235, 8.568], [2.171, 0.09, 10.52], [6.736, 4.058, 6.148], [0.761, 5.024, 10.164], [9.41, 3.754, 5.965], [3.102, 0.375, 21.192], [8.799, 0.27, 19.09], [1.689, 5.632, 21.677], [9.977, 3.771, 17.479], [7.393, 0.321, 17.666], [8.31, 2.134, 23.157], [8.312, 9.129, 23.158], [9.742, 5.646, 19.123], [0.574, 0.383, 21.392], [5.825, 3.884, 21.392], [0.252, 9.133, 23.204], [5.84, 5.645, 17.752], [9.606, 0.382, 22.784], [2.425, 9.348, 16.051], [1.988, 9.148, 19.261], [1.69, 9.132, 21.677], [1.912, 5.596, 19.485], [8.311, 5.634, 23.159], [2.587, 1.123, 17.376], [8.572, 3.868, 19.061], [7.228, 2.185, 19.522], [2.019, 7.141, 17.409], [7.12, 7.337, 17.567], [4.589, 2.167, 19.379], [3.266, 7.413, 19.104], [6.082, 2.14, 17.871], [8.353, 7.377, 21.2], [3.06, 9.13, 23.15], [8.354, 0.378, 21.201], [0.251, 2.133, 23.205], [0.697, 8.915, 17.488], [4.528, 9.163, 19.406], [0.661, 5.489, 17.643], [5.826, 0.385, 21.392], [3.1, 3.879, 21.194], [0.572, 3.882, 21.389], [4.353, 7.382, 22.779], [9.755, 8.854, 19.04], [6.942, 9.133, 21.685], [1.688, 2.133, 21.677], [7.273, 9.072, 19.568], [5.499, 2.132, 23.205], [7.18, 5.624, 19.545], [2.297, 6.633, 14.539], [9.712, 2.13, 19.34], [4.353, 0.381, 22.777], [9.606, 3.882, 22.783], [0.77, 2.161, 17.933], [2.012, 2.19, 19.589], [0.575, 7.382, 21.391], [5.826, 7.384, 21.394], [3.365, 3.88, 19.108], [4.353, 3.882, 22.778], [5.5, 5.632, 23.206], [4.468, 5.636, 19.234], [5.974, 9.143, 17.969], [8.103, 2.258, 15.478], [6.94, 2.133, 21.684], [3.058, 2.13, 23.148], [3.06, 5.634, 23.149], [0.253, 5.631, 23.204], [9.605, 7.381, 22.783], [0.575, 1.946, 15.949], [8.507, 7.276, 19.047], [3.102, 7.378, 21.192], [4.731, 3.753, 17.538], [0.023, 0.296, 17.894], [8.35, 3.881, 21.201], [6.941, 5.633, 21.686], [5.5, 9.134, 23.205], [3.446, 0.472, 19.112], [7.179, 3.982, 17.584], [4.764, 5.655, 15.868], [10.107, 7.007, 14.13], [4.915, 0.411, 17.641], [2.164, 3.974, 17.413], [-0.254, 9.377, 15.651], [3.948, 3.928, 15.704], [4.611, 7.518, 17.583], [1.971, 2.284, 12.949], [6.727, 1.862, 14.514], [0.79, 0.388, 14.846], [9.284, 7.938, 15.374], [9.765, 3.104, 15.136], [3.514, 7.569, 15.816], [9.884, 7.214, 16.99], [0.474, 4.943, 15.49], [3.776, 0.401, 15.873], [7.06, 2.928, 13.094], [3.378, 3.721, 13.31], [2.648, 0.974, 14.234], [5.224, 2.208, 15.503]]}, "run_times": ["melt and quench of 2 cells with the learned potential PET-MAD, 64 runs (164 atoms): 2,057 to 5,938 s each on 4 vCPUs (AMD EPYC, Intel Xeon).", "r²SCAN relaxation, 128 runs (164 atoms): 103 to 852 s each on 16 vCPUs (AMD EPYC, Intel Xeon).", "HSE06 single point, 4 runs (164 atoms): 403 to 654 s each on 16 vCPUs (AMD EPYC)."]}